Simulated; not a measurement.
{"formula": "Mg2(BO3)F", "space_group": "Pnma", "property": "spin–orbit splittings at the band edges", "method": {"name": "r²SCAN with spin–orbit coupling", "program": "dft", "known_error": "In our tests on 11 semiconductors with no atom heavier than tellurium, r²SCAN's split-off energies were typically 5% under the measured ones (in Carrier and Wei, arXiv:cond-mat/0403409), while its gaps are usually too narrow, and its spin splittings have had only one test against measurement (Sakano et al., arXiv:1205.3005)."}, "notes": ["The bands, and so the gap, were made self-consistent with spin–orbit coupling, with no atom moved.", "The crystal has an inversion, which with time reversal keeps every level twofold, so no band's spins are split.", "Coordinates of k are in the reciprocal axes of the conventional cell.", "The remaining notes are on the crystal's structure and ground state.", "The gap in r²SCAN is typically 20 to 30% too narrow, by our tests."], "structure": {"cell": {"a": 9.328, "b": 3.092, "c": 9.41}, "sites": [["Mg", "4c", 0.1017, 0.25, 0.1813], ["Mg", "4c", 0.1345, 0.25, 0.57], ["B", "4c", 0.173, 0.25, 0.87], ["O", "4c", 0.0285, 0.25, 0.857], ["O", "4c", 0.2387, 0.25, 0.0025], ["O", "4c", 0.2569, 0.25, 0.7483], ["F", "4c", 0.0081, 0.25, 0.39]], "relaxed_in": "r²SCAN", "starting_structure": "a measured one from the Crystallography Open Database"}, "values": {"r²SCAN_gap_without_the_coupling_eV": 5.41, "r²SCAN_gap_with_the_coupling_eV": 5.41, "valence_top_at": "near k = (0, 0.36, 0)", "conduction_bottom_at": "Γ", "valence_spin_splitting_meV": 0, "valence_spin_splitting_coefficient_α_eV_Å": 0, "conduction_spin_splitting_meV": 0, "conduction_spin_splitting_coefficient_α_eV_Å": 0}, "ground_state": {"method": "r²SCAN", "program": "dft", "energy_above_hull_meV_per_atom": 4, "magnetic_order": "none"}, "notes_on_the_results": {"notes": ["Without the coupling, neither edge is a threefold level that lies clear of the other bands, so no split-off energy is given."]}, "run_times": {"this_property": ["r²SCAN+SOC single point with band energies (28 atoms, 32 k-points, with a search for the band edges): 5.8 min on 16 vCPUs (AMD EPYC)."]}}